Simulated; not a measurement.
{"step": "SiH3Cl* → SiH3* + Cl*", "covered_by": "Cl*, 10 in the cell, or 6.3 a nm²", "face": "PtSi(011)", "about": "Part of a network of reactions for the thermal atomic layer deposition of PtSi on itself. The slab was cut from the crystal at rev-vdW-DF2's lattice (a = 5.657, b = 3.626, c = 5.967 Å), and is 8.2 Å thick, with its lowest 50% of atoms held and Si outermost. In rev-vdW-DF2 it had the lowest surface energy of 37 endings of 9 low-index faces that aren't polar, each in its smallest cell, at chemical potentials midway between those of the film's equilibria with its two neighbouring solids. In rev-vdW-DF2's tests of this slab with Cl, CO and an adatom, a finer k-mesh than the energies' moved an energy of adsorption by up to 0.02 eV (1.4%), and more held layers by 0.11 eV (9.7%), where the percentages are of those energies' mean size.", "method": "Plane-wave PAW DFT in our DFT code. rev-vdW-DF2 made the structures and vibrations, from starts that learned potentials proposed, and r²SCAN+rVV10, optB88-vdW and RPBE are single points on those structures. optB88-vdW is close kin to rev-vdW-DF2, so their agreement shows little. RPBE has no dispersion, so it binds large fragments too weakly, to the slab and to each other. A star marks what is adsorbed. Energies are electronic, with no zero-point energy unless they say so. PET-MAD ran with D3 dispersion. The slab is Pt48Si48, with its lowest 48 atoms held, in a cell of 1.58 nm² by 27.5 Å, with a dipole correction. Its k-mesh is 2×2 shifted for structures and 2×2 shifted for energies, which are extrapolated from a Gaussian smearing of 0.2 eV. Each energy had a search for lower electronic states. rev-vdW-DF2's also tested for a magnet, and the other methods have spin only where it found one. In a bond or a structure the slab's atoms are marked (s) and the layer's (l), and z is from the slab's highest atom under the layer alone. Atoms count as bonded within 1.22 times the sum of their covalent radii plus 0.1 Å, and hollows of different stacking aren't told apart. Wavenumbers are with the slab held still, so by the reduced mass the stretch of a bond to one of its atoms is too low, by up to about half where that atom is much the lighter. The layer is held still too, so the stretch of a heavy atom's bond to one of its light atoms can be several times too low. The layer's copies are spectators, and whatever the equation names is added to them. Every structure has that same count, which stay whole on the slab but are arranged anew, and its energy is taken against the layer alone, as its own search arranged it, which needn't be the lowest way. What is added can squeeze the spectators into the rest of a small cell, which can cost more than on a wide face at this coverage. Only a metal atom that is added, bare or in a complex, may bond to spectators, and not if one of its ligands is their like. Any other bond to one counts as another species, and so as another step. Whether such a layer would form, or last at a process's temperature, isn't tested here. Each reactant and product is at its lowest found, in a cell of its own with the whole layer. But SiH3Cl* was sought by landing the free molecule, so a lower form may lie behind a barrier. A path may pass through such a form, and the values still count from the given one.", "the_layer_alone_in_rev-vdW-DF2": {"copies_by_their_bonds": {"Cl to 1 Si": 8, "Cl to 1 Pt and 1 Si": 2}}, "search": "The learned potential PET-MAD began 18 scans and 40 guesses with the bonds half made, tried tops in 96 further arrangements of the spectators, and refined the lowest. DFT tried 2 of its lowest paths, and a lower one may exist. Moves between sites, of the spectators too, are taken to be faster than the step.", "known_errors": ["Against 15 barriers of small molecules on Ru, Rh, Ir and NiAl, derived from measurements (three are those of functionals that match molecular beams, one of them RPBE), the mean absolute error was 0.41 eV (46% of the mean size) in rev-vdW-DF2, 0.50 (55%) in r²SCAN+rVV10, 0.35 (39%) in optB88-vdW and 0.16 (18%) in RPBE. On average rev-vdW-DF2 put the 7 from the gas 0.56 eV (77%) too low, the 5 splittings on the surface 0.29 eV (31%) too low and the 3 recombinations 0.28 eV (22%) too high. In rev-vdW-DF2, 29 differences between them of over 0.2 eV (0.87 on average) were 58% off, and 86% had the right sign. So rev-vdW-DF2 missed our pass mark (0.2 eV and 25%, with differences under 50% off and 85% right in sign). RPBE met it. Trends between faces are barely tested. No measured case had a halogen, a precursor or a large ligand, or was on Mo or a silicide.", "That check is of clean faces. Among spectators only two values were checked, water's binding among O on Ru and CO's barrier to burning among O on Rh (with 0.44 of a layer, against the measured 0.5), and the mean absolute error was 0.18 eV (20% of the mean size) in rev-vdW-DF2, 0.33 (37%) in r²SCAN+rVV10, 0.18 (21%) in optB88-vdW and 0.27 (30%) in RPBE. These are too few for a pass.", "A lower arrangement may exist. A fragment that is no step's reactant has seldom had such a start.", "Of 161 random states and tops on covered faces, a search twice as long from another seed found one lower by over 0.1 eV for 29 (18%), by 1.12 eV at most, and only a higher one for 25. It found one for 1 of the 2 that had none.", "In 14 random cases with no spin in the narrower cells, VASP's r²SCAN+rVV10 gave the saddles' heights over their two ends within 0.008 eV of this program's on average (1.0% of their mean size), and 0.04 eV at worst."], "outcome": "The top is a saddle that was converged on DFT's forces, with a negative curvature along its mode. DFT relaxations from its two sides gave the structures before and after it. Those could stop at 0.05 eV/Å, so either may be a shelf and no true minimum.", "top_above_the_reactants_eV": {"covered": {"rev-vdW-DF2": 1.87, "r²SCAN+rVV10": 1.97, "optB88-vdW": 1.94, "RPBE": 2.77, "range": "0.90 eV, 42% of their mean size (0.10 eV without RPBE)"}, "clean": {"rev-vdW-DF2": 0.43, "r²SCAN+rVV10": 0.42, "optB88-vdW": 0.51, "RPBE": 0.7}}, "top_above_the_free_molecule_eV": {"covered": {"rev-vdW-DF2": 1.61, "r²SCAN+rVV10": 1.69, "optB88-vdW": 1.57, "RPBE": 3.04, "range": "1.47 eV, 74% of their mean size (0.12 eV without RPBE)", "signs": "agree"}, "clean": {"rev-vdW-DF2": 0.12, "r²SCAN+rVV10": 0.07, "optB88-vdW": 0.11, "RPBE": 0.88}}, "top_above_the_products_eV": {"covered": {"rev-vdW-DF2": 1.32, "r²SCAN+rVV10": 1.38, "optB88-vdW": 1.41, "RPBE": 1.47, "range": "0.15 eV, 11% of their mean size (0.09 eV without RPBE)"}, "clean": {"rev-vdW-DF2": 1.8, "r²SCAN+rVV10": 2.06, "optB88-vdW": 1.81, "RPBE": 2.08}}, "reaction_energy_eV": {"covered": {"rev-vdW-DF2": 0.55, "r²SCAN+rVV10": 0.59, "optB88-vdW": 0.53, "RPBE": 1.31, "range": "0.78 eV, 105% of their mean size (0.06 eV without RPBE)", "signs": "agree"}, "clean": {"rev-vdW-DF2": -1.37, "r²SCAN+rVV10": -1.64, "optB88-vdW": -1.31, "RPBE": -1.38}}, "rise_of_the_top_from_the_clean_face_eV": {"rev-vdW-DF2": 1.49, "r²SCAN+rVV10": 1.62, "optB88-vdW": 1.46, "RPBE": 2.16, "range": "0.70 eV, 42% of their mean size (0.16 eV without RPBE)", "signs": "agree"}, "rates": {"about": "By transition-state theory, at kT/h over the highest in free energy of the top and the two sides, with no tunnelling, diffusion or count of equivalent paths. Where two fragments meet, a constant is per site, and is to be multiplied by both coverages. The adsorbate's atoms vibrate harmonically on a rigid slab, with imaginary modes and those under 50 cm⁻¹ raised to that, which understates the entropy of what is loosely bound. They leave out the layer's own vibrations and the entropy of its arrangements.", "°C": [200, 300, 400], "forward": {"rev-vdW-DF2_zero_point_change_to_the_top_eV": -0.01, "rev-vdW-DF2_prefactor_over_the_top_at_300_°C_per_s": "2.1e+11", "log10_rate_constant_per_s": {"rev-vdW-DF2": [-8.4, -5.0, -2.5], "r²SCAN+rVV10": [-9.5, -5.9, -3.3], "optB88-vdW": [-9.1, -5.6, -3.1], "RPBE": [-18.1, -12.9, -9.3], "range": [9.7, 7.9, 6.8], "range_without_RPBE": [1.1, 0.9, 0.8]}}, "backward": {"rev-vdW-DF2_zero_point_change_to_the_top_eV": -0.02, "rev-vdW-DF2_prefactor_over_the_top_at_300_°C_per_s": "4.7e+12", "log10_rate_constant_per_s": {"rev-vdW-DF2": [-1.2, 1.3, 3.0], "r²SCAN+rVV10": [-1.8, 0.7, 2.5], "optB88-vdW": [-2.2, 0.5, 2.3], "RPBE": [-2.8, -0.1, 1.9], "range": [1.6, 1.4, 1.1], "range_without_RPBE": [1.0, 0.8, 0.7]}}, "from_the_gas": {"about": "Of an ideal gas that is trapped at every collision, and then either leaves or takes this step, on 15 sites a nm². It assumes a free way to where the path begins, which may be a ready hole in the layer, so the real chance may be orders of magnitude lower.", "collisions_per_site_and_s_at_10_Pa": [9900.0, 9000.0, 8300.0], "log10_chance_per_collision_if_the_way_in_is_free": {"rev-vdW-DF2": [-21.8, -18.6, -16.4], "r²SCAN+rVV10": [-22.7, -19.4, -17.0], "optB88-vdW": [-21.4, -18.3, -16.1], "RPBE": [-37.1, -31.2, -27.1], "range": [15.7, 12.9, 11.0], "range_without_RPBE": [1.3, 1.1, 0.9]}}}, "in_rev-vdW-DF2": {"apart": {"SiH3Cl*": "it lies clear of the slab", "Cl*": "Cl to 1 Si", "SiH3*": "Si to 1 Pt"}, "along_the_path": {"before": {"eV_against_the_top_on_the_structures_mesh": -1.74, "parting_Si1–Cl5_Å": 2.07, "bonded": "it lies clear of the slab"}, "top": {"eV_against_the_top_on_the_structures_mesh": 0.0, "parting_Si1–Cl5_Å": 2.38, "bonded": "Si to 1 Pt; Cl to 1 Pt"}, "after": {"eV_against_the_top_on_the_structures_mesh": -0.39, "parting_Si1–Cl5_Å": 3.14, "bonded": "Si to 1 Pt; Cl to 1 Pt"}}, "at_the_top": {"bonds_to_the_slab_Å": {"Si1–Pt(s)": [2.87], "Cl5–Pt(s)": [2.57]}, "own_bonds_Å": {"Si1–H2": 1.5, "Si1–H3": 1.48, "Si1–H4": 1.48, "Si1–Cl5": 2.38}, "bader_charge_e": -0.05, "bader_charges_e": {"Si1": 2.37, "H2": -0.64, "H3": -0.62, "H4": -0.63, "Cl5": -0.54}, "work_function_eV": {"the_layer_alone": 5.53, "with_it": 5.44}, "wavenumbers_cm-1": "200i 103 107 166 189 215 272 580 609 820 919 1003 2042 2192 2247", "to_the_nearest_spectators_Å": ["Cl5–Cl(l) 3.23", "Si1–Cl(l) 3.32", "Cl5–Cl(l) 3.37"], "structure_Å": "Si1 0.00 0.00 1.52; H2 -0.58 -1.33 1.11; H3 -1.02 0.74 2.28; H4 1.14 -0.44 2.36; Cl5 1.23 2.02 1.26; Pt(s) -0.74 0.61 -1.19; Pt(s) 0.87 3.12 -1.03; Cl(l) 2.85 4.79 1.56; Cl(l) -3.27 -0.52 1.69; Cl(l) 3.67 -0.27 1.66"}}, "notes": ["In RPBE the reactant lies above the free molecule at this structure, so barriers and rates from that state mean little there."], "notes_on_the_results": {"doubts": ["SiH3*, with the layer, moves an atom of the slab by about 0.88 Å, so it doesn't simply lie on the face as that was cut.", "The top, with the layer, moves an atom of the slab by about 0.76 Å, so it doesn't simply lie on the face as that was cut."]}, "run_times": ["a search for a fragment's layers with the learned potential PET-MAD (120 atoms): 2,849 s on 16 vCPUs (AMD EPYC).", "anneals by molecular dynamics, and relaxations with a learned potential, and not DFT (106 atoms): 111 s on one shared H100.", "relaxations with a learned potential, and not DFT (106 atoms): 1 s on one shared H100.", "rev-vdW-DF2 relaxation of a slab in our DFT code, 5 runs (106 atoms): 118 to 217 s each on 16 vCPUs (AMD EPYC, Intel Xeon).", "rev-vdW-DF2 single point on a slab in our DFT code, with a search for lower electronic states, 4 runs (106 to 111 atoms): 56 to 606 s each on 16 vCPUs (AMD EPYC, Intel Xeon).", "a search for a fragment's poses with the learned potential PET-MAD (101 atoms): 316 s on 16 vCPUs (Intel Xeon).", "a search for a step's saddles with the learned potential PET-MAD, 2 runs (101 to 111 atoms): 1,484 to 2,730 s each on 16 vCPUs (AMD EPYC).", "a search for a fragment's poses among spectators with the learned potential PET-MAD (111 atoms): 547 s on 16 vCPUs (AMD EPYC).", "rev-vdW-DF2 search for a saddle and its ends in our DFT code, with the learned potential PET-MAD choosing the steps (111 atoms): 1,149 s on 16 vCPUs (AMD EPYC).", "r²SCAN+rVV10 single point on a slab in our DFT code, with a search for lower electronic states, 2 runs (106 to 111 atoms): 167 to 271 s each on 16 vCPUs (AMD EPYC).", "optB88-vdW single point on a slab in our DFT code, with a search for lower electronic states, 2 runs (106 to 111 atoms): 74 to 154 s each on 16 vCPUs (AMD EPYC, Intel Xeon).", "RPBE single point on a slab in our DFT code, with a search for lower electronic states, 2 runs (106 to 111 atoms): 40 to 97 s each on 16 vCPUs (AMD EPYC, Intel Xeon).", "rev-vdW-DF2 force constants of an adsorbate by finite differences in our DFT code (111 atoms): 658 s on 16 vCPUs (AMD EPYC)."]}